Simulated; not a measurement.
{"formula": "LiPaGeS4", "space_group": "Imma", "property": "orbital make-up of the electronic states", "method": {"name": "r²SCAN, with Löwdin's projections of the states", "program": "our DFT code", "known_error": "In our tests on 61 crystals, our DFT code and VASP agreed within 0.05 eV on a centre and 1 point on a share nine times in ten, but another choice of orbitals often changes a share by 10 to 60% of itself, and typically moves a centre by 0.1 eV, or by 0.3 for an early metal's d and 0.7 for a metal's p."}, "notes": ["Our DFT code projects the states on free atoms' orbitals, made orthogonal by Löwdin's method, and our own script averages over energy, so counts and shares are approximate.", "A shell's centre is the mean energy of the middle 80% of its filled states, over all its element's atoms, and its marks are the means around their 10% and 90% points. Its count includes its share of the bonds, so a formally empty shell has one too.", "Energies are from the valence-band top, and states are counted down to −12 eV, or −17 for Pa 6d, Ge 4s, Ge 4p and S 3p. A shell may have gaps between its marks, so its centre is a mean and needn't be a level. Weight in a distant band can pull a mark far out, and the centre too.", "In reality the 5f states of Pa are much changed by spin–orbit coupling and by correlation, which are left out, so their figures are only a rough guide.", "The shares of the highest filled and the lowest empty state are means over any states that are degenerate with them. Those within 0.3 eV can differ, since a flatter band nearby can outweigh that state.", "The rest of the states lies in shells that aren't named, such as most elements' outer s, or in no orbital, as between the atoms. Most metals' empty p shells aren't projected on, so their neighbours' counts and shares take in part of that weight.", "The d shell of Pa is wide enough to take in part of the neighbours' states, so its weight in the filled states can be too high.", "The remaining notes are on the crystal's structure and ground state.", "Few compounds of Pa have been made, so a missing competing phase is likelier than usual.", "With spin–orbit coupling a gap in r²SCAN is usually too narrow, so it needn't be nearer the real one than the gap without."], "values": {"filled_shells": {"Pa 6d": {"electrons_per_atom": 2.7, "centre_eV": null, "lower_mark_eV": null, "upper_mark_eV": -1.4}, "Pa 5f": {"electrons_per_atom": 1.6, "centre_eV": -1.87, "lower_mark_eV": -3.6, "upper_mark_eV": -0.5}, "Ge 4s": {"electrons_per_atom": 1.9, "centre_eV": -5.84, "lower_mark_eV": -10.4, "upper_mark_eV": -0.3}, "Ge 4p": {"electrons_per_atom": 1.7, "centre_eV": null, "lower_mark_eV": null, "upper_mark_eV": -2.3}, "S 3p": {"electrons_per_atom": 4.5, "centre_eV": -2.62, "lower_mark_eV": -4.3, "upper_mark_eV": -1.3}}, "shares_within_0.3_eV_of_the_valence_band_top_percent": {"S 3p": 45, "Ge 4s": 25, "Pa 5f": 19, "Pa 6d": 7, "Ge 4p": 1, "the rest": 3}, "shares_within_0.3_eV_of_the_conduction_band_bottom_percent": {"Pa 5f": 94, "Pa 6d": 2, "S 3p": 2, "the rest": 1}, "shares_of_the_highest_filled_state_percent": {"S 3p": 46, "Pa 5f": 27, "Ge 4s": 25, "the rest": 2}, "shares_of_the_lowest_empty_state_percent": {"Pa 5f": 95, "Ge 4p": 1, "S 3p": 1, "the rest": 3}}, "structure": {"cell": {"a": 7.588, "b": 8.092, "c": 11.046}, "sites": [["Li", "4e", 0, 0.25, 0.6427], ["Pa", "4a", 0, 0, 0], ["Ge", "4c", 0.25, 0.25, 0.25], ["S", "8h", 0, 0.0152, 0.2332], ["S", "8i", 0.2343, 0.25, 0.0061]], "relaxed_in": "r²SCAN", "starting_structure": "a calculated one from the Alexandria database"}, "ground_state": {"method": "r²SCAN", "program": "our DFT code", "energy_above_hull_meV_per_atom": 52, "magnetic_order": "none"}, "notes_on_the_results": {"notes": ["Part of Pa 6d lies far down, among the s bands, which pull its lower mark down to −12.7 eV, and can pull its centre too, which comes out at −4.94 eV, so neither is given as a value.", "Part of Ge 4p lies far down, among the s bands, which pull its lower mark down to −12.3 eV, and can pull its centre too, which comes out at −4.61 eV, so neither is given as a value.", "The remaining notes are on the crystal's structure and ground state.", "At its size, the gap in r²SCAN is typically 20 to 40% too narrow, by our tests, and can be under half the real one."]}, "run_times": {"this_property": ["Our DFT code, r²SCAN single point with density of states (14 atoms, 4×4×4 k-mesh, 9×9×9 k-mesh for the density of states): 29 s on 16 vCPUs (Intel Xeon)."]}}